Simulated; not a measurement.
{"series": "Ions by the loss of NMe2 from M(NMe2)3(SMe), in the gas", "what_changes": "the central atom, M", "about": "These values are gathered from the members' own records, and the series may have further members that aren't given here. A pair of members is compared in the methods that have both. The methods disagree on it if two put it in opposite orders, each by more than any stated margin, and it's otherwise too close to tell if one is within that margin. Signs are counted likewise. A percentage is null where the mean size is within the margin. Agreement between methods doesn't show that they're right.", "quantities": [{"quantity": "the threshold at 0 K of dissociative attachment, with the electron on what is lost, in eV", "methods_and_checks": ["A threshold is the least energy that an electron has to bring for the parts at rest, with no barrier or resonance calculated, and a negative one means that the step gives out energy. Single points in PySCF, in a triple-zeta basis with diffuse functions (quadruple zeta for CCSD(T)), on ωB97X-D3(BJ) structures, with a shared spin–orbit shift and, unless the value is vertical, zero-point energy. A member may never have been made. Each ion has the lowest form that any start reached. Other isomers weren't searched for, and may lie lower. Thresholds of attachment aren't checked against measurements."], "members": [{"member": "e⁻ + Ti(NMe2)3(SMe) → Ti(NMe2)2(SMe) + NMe2⁻", "ωB97M-V": 2.8, "PBE0-D3(BJ)": 2.88, "r²SCAN-D4": 2.97, "B2GP-PLYP-D3(BJ)": 3.24}, {"member": "e⁻ + Zr(NMe2)3(SMe) → Zr(NMe2)2(SMe) + NMe2⁻", "ωB97M-V": 3.39, "PBE0-D3(BJ)": 3.32, "r²SCAN-D4": 3.2, "B2GP-PLYP-D3(BJ)": 3.51}, {"member": "e⁻ + Hf(NMe2)3(SMe) → Hf(NMe2)2(SMe) + NMe2⁻", "ωB97M-V": 3.77, "PBE0-D3(BJ)": 3.65, "r²SCAN-D4": 3.54, "B2GP-PLYP-D3(BJ)": 3.84}], "agreement": {"margin": 0.05, "all methods": {"on_each_member's_sign": {"agree": 3, "disagree": 0}, "on_each_pair's_order": {"agree": 3, "disagree": 0}}, "PBE0-D3(BJ) against ωB97M-V": {"on_each_member's_sign": {"agree": 3, "disagree": 0}, "on_each_pair's_order": {"agree": 3, "disagree": 0}, "mean_difference": -0.0367, "mean_absolute_difference_as_percent_of_the_mean_size": 2.7, "mean_absolute_difference_in_changes_between_members_as_percent_of_their_mean_size": 20.6}, "r²SCAN-D4 against ωB97M-V": {"on_each_member's_sign": {"agree": 3, "disagree": 0}, "on_each_pair's_order": {"agree": 3, "disagree": 0}, "mean_difference": -0.0833, "mean_absolute_difference_as_percent_of_the_mean_size": 5.9, "mean_absolute_difference_in_changes_between_members_as_percent_of_their_mean_size": 41.2}, "B2GP-PLYP-D3(BJ) against ωB97M-V": {"on_each_member's_sign": {"agree": 3, "disagree": 0}, "on_each_pair's_order": {"agree": 3, "disagree": 0}, "mean_difference": 0.21, "mean_absolute_difference_as_percent_of_the_mean_size": 6.3, "mean_absolute_difference_in_changes_between_members_as_percent_of_their_mean_size": 38.1}}}, {"quantity": "the threshold at 0 K of dissociative ionisation, in eV", "methods_and_checks": ["A threshold is the least energy that an electron has to bring for the parts at rest, with no barrier or resonance calculated, and a negative one means that the step gives out energy. Single points in PySCF, in a triple-zeta basis with diffuse functions (quadruple zeta for CCSD(T)), on ωB97X-D3(BJ) structures, with a shared spin–orbit shift and, unless the value is vertical, zero-point energy. A member may never have been made. Each ion has the lowest form that any start reached. Other isomers weren't searched for, and may lie lower. The check that follows covers only the members that are marked as within it. On 16 measured thresholds of dissociative ionisation (of halomethanes, three hydrides and three carbonyls), ωB97M-V is off by a mean of 0.25 eV (2.1%), which passes the limit of 3% that was set beforehand, as do its trends."], "members": [{"member": "e⁻ + Ti(NMe2)3(SMe) → Ti(NMe2)2(SMe)⁺ (rearranged) + NMe2 + 2 e⁻", "note": "Ti(NMe2)2(SMe)⁺ has 1 new Ti–C contact at a bonding distance (2.47 Å) and 1 new Ti–H contact at a bonding distance (2.03 Å). So this value isn't comparable with an intact ion's.", "ωB97M-V": 9.47, "PBE0-D3(BJ)": 9.34, "r²SCAN-D4": 9.25, "B2GP-PLYP-D3(BJ)": 9.44}, {"member": "e⁻ + Zr(NMe2)3(SMe) → Zr(NMe2)2(SMe)⁺ + NMe2 + 2 e⁻", "ωB97M-V": 9.4, "PBE0-D3(BJ)": 9.22, "r²SCAN-D4": 9.1, "B2GP-PLYP-D3(BJ)": 9.4}, {"member": "e⁻ + Hf(NMe2)3(SMe) → Hf(NMe2)2(SMe)⁺ + NMe2 + 2 e⁻", "ωB97M-V": 9.81, "PBE0-D3(BJ)": 9.61, "r²SCAN-D4": 9.52, "B2GP-PLYP-D3(BJ)": 9.8}], "agreement": {"margin": 0.05, "all methods": {"on_each_member's_sign": {"agree": 3, "disagree": 0}, "on_each_pair's_order": {"agree": 2, "disagree": 0, "too_close_to_tell": 1}}, "PBE0-D3(BJ) against ωB97M-V": {"on_each_member's_sign": {"agree": 3, "disagree": 0}, "on_each_pair's_order": {"agree": 3, "disagree": 0}, "mean_difference": -0.17, "mean_absolute_difference_as_percent_of_the_mean_size": 1.8, "mean_absolute_difference_in_changes_between_members_as_percent_of_their_mean_size": 17.1}, "r²SCAN-D4 against ωB97M-V": {"on_each_member's_sign": {"agree": 3, "disagree": 0}, "on_each_pair's_order": {"agree": 3, "disagree": 0}, "mean_difference": -0.27, "mean_absolute_difference_as_percent_of_the_mean_size": 2.8, "mean_absolute_difference_in_changes_between_members_as_percent_of_their_mean_size": 19.5}, "B2GP-PLYP-D3(BJ) against ωB97M-V": {"on_each_member's_sign": {"agree": 3, "disagree": 0}, "on_each_pair's_order": {"agree": 2, "disagree": 0, "too_close_to_tell": 1}, "mean_difference": -0.0133, "mean_absolute_difference_as_percent_of_the_mean_size": 0.1, "mean_absolute_difference_in_changes_between_members_as_percent_of_their_mean_size": 7.3}}}, {"quantity": "the threshold at 0 K of dissociative attachment, with the electron on what remains, in eV", "methods_and_checks": ["A threshold is the least energy that an electron has to bring for the parts at rest, with no barrier or resonance calculated, and a negative one means that the step gives out energy. Single points in PySCF, in a triple-zeta basis with diffuse functions (quadruple zeta for CCSD(T)), on ωB97X-D3(BJ) structures, with a shared spin–orbit shift and, unless the value is vertical, zero-point energy. A member may never have been made. Each ion has the lowest form that any start reached. Other isomers weren't searched for, and may lie lower. Thresholds of attachment aren't checked against measurements."], "members": [{"member": "e⁻ + Ti(NMe2)3(SMe) → Ti(NMe2)2(SMe)⁻ + NMe2", "ωB97M-V": 2.69, "PBE0-D3(BJ)": 2.73, "r²SCAN-D4": 2.89, "B2GP-PLYP-D3(BJ)": 3.29}, {"member": "e⁻ + Zr(NMe2)3(SMe) → Zr(NMe2)2(SMe)⁻ + NMe2", "note": "The methods disagree on the spin of Zr(NMe2)2(SMe)⁻: the triplet is lower in PBE0-D3(BJ) and r²SCAN-D4, by up to 0.11 eV. The relaxed Zr(NMe2)2(SMe)⁻ is taken as the singlet in every method.", "ωB97M-V": 3.6, "PBE0-D3(BJ)": 3.55, "r²SCAN-D4": 3.45, "B2GP-PLYP-D3(BJ)": 3.67}, {"member": "e⁻ + Hf(NMe2)3(SMe) → Hf(NMe2)2(SMe)⁻ + NMe2", "ωB97M-V": 3.93, "PBE0-D3(BJ)": 3.85, "r²SCAN-D4": 3.79, "B2GP-PLYP-D3(BJ)": 3.97}], "agreement": {"margin": 0.05, "all methods": {"on_each_member's_sign": {"agree": 3, "disagree": 0}, "on_each_pair's_order": {"agree": 3, "disagree": 0}}, "PBE0-D3(BJ) against ωB97M-V": {"on_each_member's_sign": {"agree": 3, "disagree": 0}, "on_each_pair's_order": {"agree": 3, "disagree": 0}, "mean_difference": -0.03, "mean_absolute_difference_as_percent_of_the_mean_size": 1.7, "mean_absolute_difference_in_changes_between_members_as_percent_of_their_mean_size": 9.7}, "r²SCAN-D4 against ωB97M-V": {"on_each_member's_sign": {"agree": 3, "disagree": 0}, "on_each_pair's_order": {"agree": 3, "disagree": 0}, "mean_difference": -0.03, "mean_absolute_difference_as_percent_of_the_mean_size": 4.8, "mean_absolute_difference_in_changes_between_members_as_percent_of_their_mean_size": 28.2}, "B2GP-PLYP-D3(BJ) against ωB97M-V": {"on_each_member's_sign": {"agree": 3, "disagree": 0}, "on_each_pair's_order": {"agree": 3, "disagree": 0}, "mean_difference": 0.237, "mean_absolute_difference_as_percent_of_the_mean_size": 6.9, "mean_absolute_difference_in_changes_between_members_as_percent_of_their_mean_size": 45.2}}}]}